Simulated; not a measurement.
{"formula": "Cs2SrYbSb2", "space_group": "P-4m2", "property": "a calculation that gave no result", "of": {"calculation": "an absorption spectrum with spin–orbit coupling", "settings": {"gap": "HSE06", "wavelength": 589, "thickness": 500}}, "method": {"name": "an absorption spectrum with spin–orbit coupling, for the crystal as relaxed in r²SCAN+rVV10", "program": "dft"}, "notes": ["The remaining notes are on the crystal's structure and ground state.", "r²SCAN binds trivalent Yb too weakly, by about 0.6 eV for each Yb atom beyond its usual error, and divalent YbCl₂ by 0.4, in our tests against measurement. It also puts Yb's filled 4f levels too high, which narrows the gap of a compound of divalent Yb or closes it.", "The ground state's two gaps alone don't show whether spin–orbit coupling has inverted the bands.", "With spin–orbit coupling a gap in r²SCAN+rVV10 is usually too narrow, unless the bands are inverted, so it needn't be nearer the real one than the gap without."], "caution": "The crystal's structure or ground state is in some doubt; see the notes after the results.", "structure": {"cell": {"a": 5.506, "c": 8.797}, "sites": [["Cs", "2g", 0, 0.5, 0.3676], ["Sr", "1a", 0, 0, 0], ["Yb", "1b", 0.5, 0.5, 0], ["Sb", "2g", 0, 0.5, 0.8075]], "relaxed_in": "r²SCAN+rVV10", "starting_structure": "a calculated one from the Open Quantum Materials Database"}, "ground_state": {"method": "r²SCAN+rVV10", "program": "dft", "energy_above_hull_meV_per_atom": 18, "magnetic_order": "none"}, "notes_on_the_results": {"notes": ["It stopped with an error.", "The remaining notes are on the crystal's structure and ground state.", "In r²SCAN+rVV10, a gap as narrow as this crystal's is often half the real one, or less."]}, "run_times": {"this_calculation": ["r²SCAN single point, 2 runs (6 atoms): 11 s (36 k-points) and 22 s (150 k-points) on 4 vCPUs (Intel Xeon).", "r²SCAN single point with band energies, 2 runs (6 atoms, 96 k-points): 23 s (bands at 10 k-points) and 48 s (bands at 67 k-points) on 4 vCPUs (Intel Xeon).", "r²SCAN+SOC single point with band energies (6 atoms, 75 k-points, with a search for the band edges over many further k-points): 8 s on 16 vCPUs (AMD EPYC).", "r²SCAN+SOC ground state and band symmetries (6 atoms, 144 k-points): 90 s on 16 vCPUs (Intel Xeon).", "r²SCAN+SOC single point with independent-particle optics, stopped by an error, 3 runs (6 atoms, 108 k-points, 6,912-point k-mesh for the optics, 110 empty bands): 11 to 18 min each on 32 vCPUs (Intel Xeon), summing to 43 min.", "r²SCAN single point with independent-particle optics (6 atoms, 108 k-points, 6,912-point k-mesh for the optics, 96 bands): 75 s on 16 vCPUs (Intel Xeon).", "Together these used 24 vCPU-hours."]}}